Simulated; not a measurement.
{"formula": "Ga2VCl8", "space_group": "C2/c", "property": "band gap", "method": {"name": "HSE06, without phonons or spin–orbit coupling", "program": "dft", "known_error": "In our tests on 44 magnetic insulators of 3d metals, HSE06 missed the measured gap, mostly an edge of absorption, by 0.7 eV on average, and was usually too wide."}, "notes": ["Excitations within a partly filled d shell can absorb light far below this gap.", "Coordinates of k are in the reciprocal axes of the conventional cell.", "The remaining notes are on the crystal's structure and ground state.", "r²SCAN+U+rVV10 can choose the wrong magnetic order, or give one to a crystal that really has none."], "structure": {"cell": {"a": 16.984, "b": 7.465, "c": 11.709, "beta": 131.92}, "sites": [["Ga", "8f", 0.0903, 0.2572, 0.0367], ["V", "4e", 0, 1.0123, 0.25], ["Cl", "8f", 0.0718, 0.2264, 0.6913], ["Cl", "8f", 0.0886, 0.2564, 0.2236], ["Cl", "8f", 0.1594, 0.0095, 0.0298], ["Cl", "8f", 0.1666, 0.4949, 0.0532]], "relaxed_in": "r²SCAN+U+rVV10 (U = 1 eV on V)", "starting_structure": "a calculated one from the Alexandria database"}, "values": {"band_gap_eV": 3.8, "gap_type": "indirect", "valence_top_at": "zone-boundary point k = (0.5, 0.5, −0.5)", "conduction_bottom_at": "Γ", "least_direct_gap_eV": 3.85, "least_direct_gap_at": "Γ", "sizes_of_the_largest_moments_within_atomic_spheres_μB": {"V": 2.5}}, "ground_state": {"method": "r²SCAN+U+rVV10", "program": "dft", "energy_above_hull_meV_per_atom": 0, "band_gap_eV": 2.91, "magnetic_order": "antiferromagnetic"}, "run_times": {"this_property": ["HSE06 single point with band energies (22 atoms, 18 k-points, bands at 4 k-points, spin-polarised): 48 s on 16 vCPUs (AMD EPYC)."]}}